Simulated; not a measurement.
{"formula": "Ti6SnBi", "space_group": "Pm-3", "property": "orbital make-up of the electronic states", "method": {"name": "r²SCAN, with Löwdin's projections of the states", "program": "our DFT code", "known_error": "In our tests on 61 crystals, our DFT code and VASP agreed within 0.05 eV on a centre and 1 point on a share nine times in ten, but another choice of orbitals often changes a share by 10 to 60% of itself, and typically moves a centre by 0.1 eV, or by 0.3 for an early metal's d and 0.7 for a metal's p."}, "notes": ["Our DFT code projects the states on free atoms' orbitals, made orthogonal by Löwdin's method, and our own script averages over energy, so counts and shares are approximate.", "A shell's centre is the mean energy of the middle 80% of its filled states, over all its element's atoms, and its marks are the means around their 10% and 90% points. Its count includes its share of the bonds, so a formally empty shell has one too.", "Energies are from the Fermi level, and states are counted down to −17 eV. A shell may have gaps between its marks, so its centre is a mean and needn't be a level. Weight in a distant band can pull a mark far out, and the centre too.", "Densities of states are of both spins, and are converged to about 5%, except beside narrow peaks and in dips. Those at the Fermi level are averaged over about 0.1 eV, so beside a steep edge they take in its tail.", "The rest of the states lies in shells that aren't named, such as most elements' outer s, or in no orbital, as between the atoms. Most metals' empty p shells aren't projected on, so their neighbours' counts and shares take in part of that weight.", "These states are calculated without spin–orbit coupling, which would split Bi 6p and Sn 5p.", "The remaining notes are on the crystal's structure and ground state.", "r²SCAN can give a metal moments that are too large, or that the real one lacks, and can choose the wrong order."], "structure": {"cell": {"a": 5.292}, "sites": [["Ti", "6f", 0.2454, 0, 0.5], ["Sn", "1a", 0, 0, 0], ["Bi", "1b", 0.5, 0.5, 0.5]], "relaxed_in": "r²SCAN", "starting_structure": "a calculated one from the Open Quantum Materials Database"}, "values": {"filled_shells": {"Ti 3d": {"electrons_per_atom": 3.0, "centre_eV": -1.34, "lower_mark_eV": -3.6, "upper_mark_eV": -0.3}, "Sn 5s": {"electrons_per_atom": 1.3, "centre_eV": -8.43, "lower_mark_eV": -8.7, "upper_mark_eV": -6.2}, "Sn 5p": {"electrons_per_atom": 3.4, "centre_eV": -3.1, "lower_mark_eV": -4.9, "upper_mark_eV": -1.7}, "Bi 6s": {"electrons_per_atom": 1.6, "centre_eV": -12.18, "lower_mark_eV": -12.4, "upper_mark_eV": -10.2}, "Bi 6p": {"electrons_per_atom": 3.8, "centre_eV": -3.99, "lower_mark_eV": -5.2, "upper_mark_eV": -2.2}}, "states_at_the_fermi_level_per_eV_per_atom": 0.97, "mean_states_per_eV_per_atom_in_ranges_from_the_fermi_level": {"−1.5 to 0 eV": 1.1, "−0.3 to 0 eV": 0.95, "0 to 0.3 eV": 0.63, "0 to 1.5 eV": 0.97}, "shares_at_the_fermi_level_percent": {"Ti 3d": 88, "Sn 5p": 2, "Bi 6p": 2, "the rest": 8}, "states_at_the_fermi_level_per_eV_per_atom_of_its_element": {"Ti 3d": 1.13, "Sn 5s": 0.013, "Sn 5p": 0.17, "Bi 6s": 0.019, "Bi 6p": 0.13}}, "ground_state": {"method": "r²SCAN", "program": "our DFT code", "energy_above_hull_meV_per_atom": 3, "magnetic_order": "ferromagnetic"}, "notes_on_the_results": {"notes": ["Within 1.5 eV of the Fermi level the density of states, per eV and atom and averaged over about 0.1 eV, is highest (1.53) at −1.15 eV. It stays above half of that from −1.78 to +0.08 eV, which reaches beyond those 1.5 eV. Within 1.5 eV of the Fermi level it is lowest (0.48) at +0.25 eV."]}, "run_times": {"this_property": ["Our DFT code, r²SCAN single point with density of states (8 atoms, 7×7×7 k-mesh, 13×13×13 k-mesh for the density of states, spin-polarised): 20 s on 16 vCPUs (AMD EPYC)."]}}